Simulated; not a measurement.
{"material": "amorphous Ge₀.₈Mg₀.₂O₁.₈ on 4H-SiC", "family": "amorphous insulators on GaN and silicon carbide", "design": {"channel": "4H-SiC", "host": "Ge", "guest": "Mg", "share": 0.2, "nitrogen": 0}, "what": "one periodic stack of amorphous Ge₀.₈Mg₀.₂O₁.₈ and 4H-SiC(0001), with two interfaces", "formula": "Mg8C120Ge32H24O84Si120", "method": "Quenched from the melt with the learned potential PET-MAD, and partly relaxed in r²SCAN with the channel's inner planes held. The barriers use this stack's line-up, HSE06 edges for the channel, and dielectric-dependent PBE0 edges for the vibrating glass. The channel is two mirrored halves, whose backs are capped with hydrogen and face each other across a gap.", "check_against_measurements": {"summary": "Barriers for holes were compared with 18 photoemission values from three groups, mostly of simple oxides on GaN. A change of insulator within one group's values was 0.63 eV off, against 1.03 eV for predicting no change, but among the metal oxides alone it was hardly better than predicting no change. Barriers for electrons failed the same check (1.6 eV off, no better than no change), and oxynitrides, the interface's own dipole and the other properties are unchecked.", "properties": {"barrier for holes": {"bar": "missed, with an error in a change of 0.63 eV, where 0.5 was allowed and predicting no change gives 1.03", "least_change_taken_as_resolved": "0.65 eV"}}, "failed": {"barrier for electrons": "an error in a change of 1.63 eV, against a bar of 0.50 and 1.60 for predicting no change"}}, "known_limit": "Against 12 measured cases on GaN and SiC, ten of this method's conduction edges were within about 0.8 eV, as often high as low. MgO's was about 3 eV too low, and that of an oxide of Al and Ti 1.5 eV too high. So a change in the barrier for electrons between insulators was no better than predicting none.", "caveats": ["By our own rule, a cell is partly crystallised if its cations' strongest Bragg peak is over half a perfect crystal's. Glassy ones have 0.15 to 0.4 of it, and some lie between.", "The hybrid's gaps of these glasses can miss those of real films by about 2 eV either way. Silica's is 9.9 eV against a measured 8.9 (Afanas'ev and Stesmans, 2000), and MgO's barriers on GaN are 2.3 eV for holes and 0.1 for electrons, against a measured 1.2 and 2.8 (Supardan and colleagues, 2019)."], "quench_ps": 13.8, "partly_crystallised": false, "strongest_bragg_peak_of_the_cations": 0.342, "barriers_ev": {"electrons": -0.642, "holes": 3.59}, "r2scan_gap_at_one_k_point_ev": 1.521, "largest_force_left_ev_angstrom": 0.112, "structure_from_learned_potential": {"lattice_angstrom": [[9.228, 5.328, 0.0], [-9.228, 5.328, 0.0], [0.0, 0.0, 47.45]], "sites_fractional": [["Si", 0.9993, 0.5005, 0.5784], ["Si", 0.1632, 0.832, 0.5789], ["Si", 0.9968, 0.0016, 0.5763], ["Si", 0.1694, 0.3366, 0.5789], ["Si", 0.3314, 0.6628, 0.5779], ["Si", 0.3316, 0.1665, 0.5763], ["Si", 0.4956, 0.4987, 0.5788], ["Si", 0.6661, 0.8338, 0.577], ["Si", 0.5004, 0.0011, 0.577], ["Si", 0.6659, 0.3295, 0.5768], ["Si", 0.8335, 0.668, 0.5783], ["Si", 0.8331, 0.1658, 0.5767], ["C", 0.1669, 0.6667, 0.5648], ["C", 0.3323, 0.9991, 0.5647], ["C", 0.1658, 0.1688, 0.5643], ["C", 0.3326, 0.4997, 0.564], ["C", 0.4974, 0.8318, 0.5648], ["C", 0.5003, 0.3339, 0.5647], ["C", 0.6642, 0.6655, 0.5652], ["C", 0.8305, 0.9998, 0.5632], ["C", 0.6668, 0.1654, 0.5635], ["C", 0.8315, 0.499, 0.5645], ["C", 0.9993, 0.8349, 0.5641], ["C", 0.0006, 0.3331, 0.5652], ["Si", 0.1667, 0.6667, 0.525], ["Si", 0.3327, 0.9993, 0.5247], ["Si", 0.1664, 0.1674, 0.5246], ["Si", 0.333, 0.4999, 0.5246], ["Si", 0.4991, 0.8327, 0.5247], ["Si", 0.5003, 0.334, 0.5247], ["Si", 0.6661, 0.6662, 0.525], ["Si", 0.8327, 0.9998, 0.524], ["Si", 0.6668, 0.1665, 0.5241], ["Si", 0.8331, 0.5, 0.5248], ["Si", 1.0, 0.8334, 0.5247], ["Si", 0.0005, 0.3335, 0.525], ["C", 0.1667, 0.5, 0.5113], ["C", 0.3333, 0.8333, 0.5113], ["C", 0.1667, 1.0, 0.5113], ["C", 0.3333, 0.3333, 0.5113], ["C", 0.5, 0.6667, 0.5113], ["C", 0.5, 0.1667, 0.5113], ["C", 0.6667, 0.5, 0.5113], ["C", 0.8333, 0.8333, 0.5113], ["C", 0.6667, 1.0, 0.5113], ["C", 0.8333, 0.3333, 0.5113], ["C", 0.0, 0.6667, 0.5113], ["C", 0.0, 0.1667, 0.5113], ["Si", 0.1667, 0.5, 0.4714], ["Si", 0.3333, 0.8333, 0.4714], ["Si", 0.1667, 1.0, 0.4714], ["Si", 0.3333, 0.3333, 0.4714], ["Si", 0.5, 0.6667, 0.4714], ["Si", 0.5, 0.1667, 0.4714], ["Si", 0.6667, 0.5, 0.4714], ["Si", 0.8333, 0.8333, 0.4714], ["Si", 0.6667, 1.0, 0.4714], ["Si", 0.8333, 0.3333, 0.4714], ["Si", 0.0, 0.6667, 0.4714], ["Si", 0.0, 0.1667, 0.4714], ["C", 0.1667, 0.6667, 0.4581], ["C", 0.3333, 0.0, 0.4581], ["C", 0.1667, 0.1667, 0.4581], ["C", 0.3333, 0.5, 0.4581], ["C", 0.5, 0.8333, 0.4581], ["C", 0.5, 0.3333, 0.4581], ["C", 0.6667, 0.6667, 0.4581], ["C", 0.8333, 0.0, 0.4581], ["C", 0.6667, 0.1667, 0.4581], ["C", 0.8333, 0.5, 0.4581], ["C", 0.0, 0.8333, 0.4581], ["C", 0.0, 0.3333, 0.4581], ["Si", 0.1667, 0.6667, 0.4183], ["Si", 0.3333, 0.0, 0.4183], ["Si", 0.1667, 0.1667, 0.4183], ["Si", 0.3333, 0.5, 0.4183], ["Si", 0.5, 0.8333, 0.4183], ["Si", 0.5, 0.3333, 0.4183], ["Si", 0.6667, 0.6667, 0.4183], ["Si", 0.8333, 0.0, 0.4183], ["Si", 0.6667, 0.1667, 0.4183], ["Si", 0.8333, 0.5, 0.4183], ["Si", 0.0, 0.8333, 0.4183], ["Si", 0.0, 0.3333, 0.4183], ["C", 1.0, 0.5, 0.4052], ["C", 0.1667, 0.8333, 0.4052], ["C", 0.0, 0.0, 0.4052], ["C", 0.1667, 0.3333, 0.4052], ["C", 0.3333, 0.6667, 0.4052], ["C", 0.3333, 0.1667, 0.4052], ["C", 0.5, 0.5, 0.4052], ["C", 0.6667, 0.8333, 0.4052], ["C", 0.5, 1.0, 0.4052], ["C", 0.6667, 0.3333, 0.4052], ["C", 0.8333, 0.6667, 0.4052], ["C", 0.8333, 0.1667, 0.4052], ["Si", 1.0, 0.5, 0.3653], ["Si", 0.1667, 0.8333, 0.3653], ["Si", 0.0, 0.0, 0.3653], ["Si", 0.1667, 0.3333, 0.3653], ["Si", 0.3333, 0.6667, 0.3653], ["Si", 0.3333, 0.1667, 0.3653], ["Si", 0.5, 0.5, 0.3653], ["Si", 0.6667, 0.8333, 0.3653], ["Si", 0.5, 1.0, 0.3653], ["Si", 0.6667, 0.3333, 0.3653], ["Si", 0.8333, 0.6667, 0.3653], ["Si", 0.8333, 0.1667, 0.3653], ["C", 0.1667, 0.6667, 0.352], ["C", 0.3333, 0.0, 0.352], ["C", 0.1667, 0.1667, 0.352], ["C", 0.3333, 0.5, 0.352], ["C", 0.5, 0.8333, 0.352], ["C", 0.5, 0.3333, 0.352], ["C", 0.6667, 0.6667, 0.352], ["C", 0.8333, 0.0, 0.352], ["C", 0.6667, 0.1667, 0.352], ["C", 0.8333, 0.5, 0.352], ["C", 0.0, 0.8333, 0.352], ["C", 0.0, 0.3333, 0.352], ["H", 0.1667, 0.6667, 0.3294], ["H", 0.3333, 0.0, 0.3294], ["H", 0.1667, 0.1667, 0.3294], ["H", 0.3333, 0.5, 0.3294], ["H", 0.5, 0.8333, 0.3294], ["H", 0.5, 0.3333, 0.3294], ["H", 0.6667, 0.6667, 0.3294], ["H", 0.8333, 0.0, 0.3294], ["H", 0.6667, 0.1667, 0.3294], ["H", 0.8333, 0.5, 0.3294], ["H", 0.0, 0.8333, 0.3294], ["H", 0.0, 0.3333, 0.3294], ["Si", 0.9947, 0.5005, 0.9992], ["Si", 0.1675, 0.8377, 0.9997], ["Si", 0.9957, 0.0007, 0.9992], ["Si", 0.1667, 0.3343, 0.9978], ["Si", 0.3338, 0.6701, 0.9997], ["Si", 0.3327, 0.1692, 0.0006], ["Si", 0.5029, 0.509, 0.9991], ["Si", 0.6678, 0.8367, 0.0009], ["Si", 0.4986, 0.0034, 0.0004], ["Si", 0.6686, 0.3369, 0.0003], ["Si", 0.8343, 0.6673, 0.0001], ["Si", 0.8307, 0.167, 0.0003], ["C", 0.1656, 0.6682, 0.012], ["C", 0.3327, 0.0025, 0.0143], ["C", 0.1641, 0.1682, 0.0123], ["C", 0.3321, 0.5012, 0.0123], ["C", 0.5002, 0.8359, 0.0132], ["C", 0.5002, 0.3389, 0.0123], ["C", 0.6685, 0.6706, 0.0134], ["C", 0.8324, 0.0017, 0.014], ["C", 0.6657, 0.1686, 0.0135], ["C", 0.833, 0.5021, 0.0145], ["C", 0.0, 0.8361, 0.0127], ["C", 0.0006, 0.3351, 0.0119], ["Si", 0.1663, 0.6669, 0.0524], ["Si", 0.3331, 0.0003, 0.0533], ["Si", 0.1659, 0.167, 0.0525], ["Si", 0.3327, 0.4997, 0.0525], ["Si", 0.5, 0.8338, 0.053], ["Si", 0.5002, 0.3347, 0.0526], ["Si", 0.667, 0.6671, 0.053], ["Si", 0.8332, 0.0001, 0.0533], ["Si", 0.6665, 0.167, 0.053], ["Si", 0.8334, 0.5003, 0.0533], ["Si", 0.0001, 0.834, 0.0527], ["Si", 0.0004, 0.3338, 0.0524], ["C", 0.1667, 0.5, 0.0662], ["C", 0.3333, 0.8333, 0.0662], ["C", 0.1667, 1.0, 0.0662], ["C", 0.3333, 0.3333, 0.0662], ["C", 0.5, 0.6667, 0.0662], ["C", 0.5, 0.1667, 0.0662], ["C", 0.6667, 0.5, 0.0662], ["C", 0.8333, 0.8333, 0.0662], ["C", 0.6667, 1.0, 0.0662], ["C", 0.8333, 0.3333, 0.0662], ["C", 0.0, 0.6667, 0.0662], ["C", 0.0, 0.1667, 0.0662], ["Si", 0.1667, 0.5, 0.1061], ["Si", 0.3333, 0.8333, 0.1061], ["Si", 0.1667, 1.0, 0.1061], ["Si", 0.3333, 0.3333, 0.1061], ["Si", 0.5, 0.6667, 0.1061], ["Si", 0.5, 0.1667, 0.1061], ["Si", 0.6667, 0.5, 0.1061], ["Si", 0.8333, 0.8333, 0.1061], ["Si", 0.6667, 1.0, 0.1061], ["Si", 0.8333, 0.3333, 0.1061], ["Si", 0.0, 0.6667, 0.1061], ["Si", 0.0, 0.1667, 0.1061], ["C", 0.1667, 0.6667, 0.1194], ["C", 0.3333, 0.0, 0.1194], ["C", 0.1667, 0.1667, 0.1194], ["C", 0.3333, 0.5, 0.1194], ["C", 0.5, 0.8333, 0.1194], ["C", 0.5, 0.3333, 0.1194], ["C", 0.6667, 0.6667, 0.1194], ["C", 0.8333, 0.0, 0.1194], ["C", 0.6667, 0.1667, 0.1194], ["C", 0.8333, 0.5, 0.1194], ["C", 0.0, 0.8333, 0.1194], ["C", 0.0, 0.3333, 0.1194], ["Si", 0.1667, 0.6667, 0.1592], ["Si", 0.3333, 0.0, 0.1592], ["Si", 0.1667, 0.1667, 0.1592], ["Si", 0.3333, 0.5, 0.1592], ["Si", 0.5, 0.8333, 0.1592], ["Si", 0.5, 0.3333, 0.1592], ["Si", 0.6667, 0.6667, 0.1592], ["Si", 0.8333, 0.0, 0.1592], ["Si", 0.6667, 0.1667, 0.1592], ["Si", 0.8333, 0.5, 0.1592], ["Si", 0.0, 0.8333, 0.1592], ["Si", 0.0, 0.3333, 0.1592], ["C", 1.0, 0.5, 0.1723], ["C", 0.1667, 0.8333, 0.1723], ["C", 0.0, 0.0, 0.1723], ["C", 0.1667, 0.3333, 0.1723], ["C", 0.3333, 0.6667, 0.1723], ["C", 0.3333, 0.1667, 0.1723], ["C", 0.5, 0.5, 0.1723], ["C", 0.6667, 0.8333, 0.1723], ["C", 0.5, 1.0, 0.1723], ["C", 0.6667, 0.3333, 0.1723], ["C", 0.8333, 0.6667, 0.1723], ["C", 0.8333, 0.1667, 0.1723], ["Si", 1.0, 0.5, 0.2123], ["Si", 0.1667, 0.8333, 0.2123], ["Si", 0.0, 0.0, 0.2123], ["Si", 0.1667, 0.3333, 0.2123], ["Si", 0.3333, 0.6667, 0.2123], ["Si", 0.3333, 0.1667, 0.2123], ["Si", 0.5, 0.5, 0.2123], ["Si", 0.6667, 0.8333, 0.2123], ["Si", 0.5, 1.0, 0.2123], ["Si", 0.6667, 0.3333, 0.2123], ["Si", 0.8333, 0.6667, 0.2123], ["Si", 0.8333, 0.1667, 0.2123], ["C", 0.1667, 0.6667, 0.2255], ["C", 0.3333, 0.0, 0.2255], ["C", 0.1667, 0.1667, 0.2255], ["C", 0.3333, 0.5, 0.2255], ["C", 0.5, 0.8333, 0.2255], ["C", 0.5, 0.3333, 0.2255], ["C", 0.6667, 0.6667, 0.2255], ["C", 0.8333, 0.0, 0.2255], ["C", 0.6667, 0.1667, 0.2255], ["C", 0.8333, 0.5, 0.2255], ["C", 0.0, 0.8333, 0.2255], ["C", 0.0, 0.3333, 0.2255], ["H", 0.1667, 0.6667, 0.2481], ["H", 0.3333, 0.0, 0.2481], ["H", 0.1667, 0.1667, 0.2481], ["H", 0.3333, 0.5, 0.2481], ["H", 0.5, 0.8333, 0.2481], ["H", 0.5, 0.3333, 0.2481], ["H", 0.6667, 0.6667, 0.2481], ["H", 0.8333, 0.0, 0.2481], ["H", 0.6667, 0.1667, 0.2481], ["H", 0.8333, 0.5, 0.2481], ["H", 0.0, 0.8333, 0.2481], ["H", 0.0, 0.3333, 0.2481], ["O", 0.4873, 0.0121, 0.7601], ["Ge", 0.8838, 0.6392, 0.6866], ["O", 0.0712, 0.3788, 0.9079], ["O", 0.7467, 0.2782, 0.8925], ["O", 0.8212, 0.1495, 0.9661], ["O", 0.7571, 0.0895, 0.8485], ["Ge", 0.3305, 0.4807, 0.6358], ["O", 0.2228, 0.235, 0.9051], ["O", 0.7067, 0.4689, 0.919], ["O", 0.973, 0.9972, 0.9648], ["Ge", 0.207, 0.3604, 0.9269], ["Ge", 0.5648, 0.9745, 0.8428], ["O", 0.3465, 0.6773, 0.9651], ["O", 0.3664, 0.2391, 0.8043], ["O", 0.1307, 0.6418, 0.7093], ["Ge", 0.1446, 0.4931, 0.6961], ["Ge", 0.6612, 0.158, 0.6334], ["O", 0.5164, 0.0098, 0.6117], ["Ge", 0.3312, 0.0092, 0.9508], ["O", 0.5423, 0.5357, 0.8243], ["Ge", 0.888, 0.0423, 0.8358], ["O", 0.6699, 0.1574, 0.7118], ["O", 0.7602, 0.5665, 0.8663], ["O", 0.334, 0.6529, 0.6133], ["O", 0.8681, 0.3474, 0.8003], ["O", 0.2078, 0.0086, 0.6614], ["O", 0.9713, 0.3394, 0.7006], ["O", 0.1942, 0.5034, 0.6608], ["O", 0.333, 0.8142, 0.6575], ["O", 0.2572, 0.4609, 0.7208], ["Ge", 0.4473, 0.7989, 0.8891], ["O", 0.7916, 0.5557, 0.8067], ["O", 0.3276, 0.1683, 0.6104], ["O", 0.0553, 0.3363, 0.7599], ["O", 0.3682, 0.9669, 0.7079], ["O", 0.4444, 0.0213, 0.8255], ["O", 0.8351, 0.6577, 0.9659], ["Ge", 0.8246, 0.4605, 0.7809], ["O", 0.1515, 0.8692, 0.7493], ["Ge", 0.9214, 0.2338, 0.7842], ["Ge", 0.0514, 0.9383, 0.7307], ["O", 0.5153, 0.4763, 0.7063], ["O", 0.3411, 0.4715, 0.7832], ["O", 0.4847, 0.0061, 0.9661], ["Ge", 0.6267, 0.4375, 0.7314], ["O", 0.9532, 0.7885, 0.7072], ["Mg", 0.8747, 0.1959, 0.8889], ["O", 0.2714, 0.1096, 0.8575], ["O", 0.4759, 0.6339, 0.6581], ["O", 0.4803, 0.1428, 0.6571], ["Ge", 0.8169, 0.9869, 0.6335], ["Ge", 0.2277, 0.4833, 0.758], ["O", 0.9742, 0.496, 0.9652], ["Ge", 0.5029, 0.1043, 0.7286], ["Mg", 0.617, 0.7478, 0.8244], ["Ge", 0.1267, 0.6964, 0.745], ["O", 0.3605, 0.0364, 0.9162], ["O", 0.3293, 0.1598, 0.9663], ["Ge", 0.7985, 0.3065, 0.6937], ["O", 0.6828, 0.3464, 0.9664], ["Ge", 0.5933, 0.6266, 0.6826], ["O", 0.6986, 0.6086, 0.7483], ["O", 0.476, 0.4895, 0.6131], ["Ge", 0.3345, 0.1796, 0.6459], ["Mg", 0.5533, 0.1529, 0.9044], ["O", 0.7731, 0.3134, 0.6576], ["Ge", 0.4717, 0.6545, 0.9446], ["Mg", 0.499, 0.8224, 0.6375], ["Mg", 0.8293, 0.4998, 0.6317], ["Mg", 0.3114, 0.2946, 0.7073], ["Ge", 0.3439, 0.9636, 0.6718], ["O", 0.973, 0.4887, 0.8674], ["O", 0.5042, 0.7829, 0.854], ["O", 0.6764, 0.0177, 0.6531], ["O", 0.0068, 0.1323, 0.8648], ["O", 0.6643, 0.7795, 0.704], ["O", 0.5127, 0.5383, 0.9647], ["O", 0.1578, 0.1091, 0.7193], ["O", 0.6733, 0.3546, 0.7596], ["O", 0.8321, 0.0362, 0.914], ["O", 0.9984, 0.5058, 0.6122], ["Ge", 0.0918, 0.5488, 0.896], ["O", 0.895, 0.9148, 0.7486], ["O", 0.7273, 0.5997, 0.6668], ["O", 0.2497, 0.6565, 0.7624], ["O", 0.82, 0.8641, 0.8301], ["O", 0.8215, 0.1524, 0.6122], ["O", 0.9907, 0.1608, 0.8081], ["O", 0.18, 0.8542, 0.9652], ["O", 0.671, 0.8417, 0.9654], ["O", 0.7858, 0.4644, 0.7068], ["O", 0.8408, 0.6699, 0.6121], ["O", 0.1836, 0.3507, 0.6134], ["Mg", 0.1594, 0.6608, 0.6357], ["O", 0.7801, 0.1047, 0.7641], ["Ge", 0.825, 0.0043, 0.9486], ["O", 0.6684, 0.8475, 0.6118], ["Ge", 0.1958, 0.2142, 0.8688], ["O", 0.8743, 0.9103, 0.6579], ["O", 0.2598, 0.7, 0.8912], ["O", 0.1678, 0.3284, 0.9627], ["O", 0.9676, 0.5821, 0.9154], ["O", 0.2663, 0.3688, 0.8457], ["Ge", 0.4101, 0.1597, 0.8327], ["Ge", 0.8239, 0.5051, 0.9483], ["Ge", 0.6765, 0.4873, 0.8354], ["O", 0.5439, 0.7912, 0.9178], ["O", 0.3611, 0.5223, 0.9192], ["O", 0.979, 0.0039, 0.6105], ["O", 0.5932, 0.8002, 0.7587], ["O", 0.5137, 0.9846, 0.8797], ["O", 0.4718, 0.252, 0.7251], ["Ge", 0.7209, 0.7791, 0.7388], ["O", 0.5779, 0.3024, 0.8444], ["O", 0.9883, 0.6438, 0.6589], ["Mg", 0.9972, 0.8495, 0.6348], ["O", 0.5895, 0.9071, 0.8079], ["Ge", 0.814, 0.4685, 0.8896], ["Ge", 0.363, 0.3961, 0.8142], ["Ge", 0.6101, 0.9604, 0.7725], ["O", 0.6704, 0.3124, 0.6118], ["O", 0.3262, 0.3245, 0.6611], ["O", 0.9563, 0.5718, 0.7573], ["O", 0.1532, 0.8257, 0.6128]]}, "structure_after_r2scan": {"lattice_angstrom": [[9.228, 5.328, 0.0], [-9.228, 5.328, 0.0], [0.0, 0.0, 47.45]], "sites_fractional": [["Si", 0.9999, 0.4983, 0.5782], ["Si", 0.1639, 0.8302, 0.5787], ["Si", 0.997, 0.9994, 0.5764], ["Si", 0.1696, 0.3342, 0.5787], ["Si", 0.3323, 0.6606, 0.5778], ["Si", 0.3316, 0.1641, 0.5763], ["Si", 0.4963, 0.4963, 0.5786], ["Si", 0.6666, 0.8316, 0.5769], ["Si", 0.5006, 0.9991, 0.5769], ["Si", 0.6662, 0.3273, 0.5767], ["Si", 0.8336, 0.6657, 0.5782], ["Si", 0.8338, 0.164, 0.5763], ["C", 0.1676, 0.665, 0.5649], ["C", 0.3326, 0.9973, 0.5647], ["C", 0.1658, 0.1664, 0.5645], ["C", 0.3332, 0.4977, 0.564], ["C", 0.498, 0.8301, 0.5649], ["C", 0.5004, 0.3317, 0.5649], ["C", 0.6646, 0.6635, 0.5652], ["C", 0.8312, 0.998, 0.5633], ["C", 0.6671, 0.1636, 0.5635], ["C", 0.8319, 0.4972, 0.5646], ["C", 0.9996, 0.8331, 0.5643], ["C", 0.0011, 0.3314, 0.5651], ["Si", 0.1669, 0.6664, 0.5249], ["Si", 0.3328, 0.999, 0.5247], ["Si", 0.1663, 0.1669, 0.5246], ["Si", 0.3331, 0.4996, 0.5245], ["Si", 0.4991, 0.8323, 0.5246], ["Si", 0.5004, 0.3336, 0.5247], ["Si", 0.6661, 0.6658, 0.5249], ["Si", 0.8328, 0.9995, 0.524], ["Si", 0.6668, 0.1662, 0.524], ["Si", 0.8331, 0.4996, 0.5248], ["Si", 0.0, 0.8332, 0.5247], ["Si", 0.0006, 0.3331, 0.5249], ["C", 0.1667, 0.5, 0.5113], ["C", 0.3333, 0.8333, 0.5113], ["C", 0.1667, 1.0, 0.5113], ["C", 0.3333, 0.3333, 0.5113], ["C", 0.5, 0.6667, 0.5113], ["C", 0.5, 0.1667, 0.5113], ["C", 0.6667, 0.5, 0.5113], ["C", 0.8333, 0.8333, 0.5113], ["C", 0.6667, 1.0, 0.5113], ["C", 0.8333, 0.3333, 0.5113], ["C", 0.0, 0.6667, 0.5113], ["C", 0.0, 0.1667, 0.5113], ["Si", 0.1667, 0.5, 0.4714], ["Si", 0.3333, 0.8333, 0.4714], ["Si", 0.1667, 1.0, 0.4714], ["Si", 0.3333, 0.3333, 0.4714], ["Si", 0.5, 0.6667, 0.4714], ["Si", 0.5, 0.1667, 0.4714], ["Si", 0.6667, 0.5, 0.4714], ["Si", 0.8333, 0.8333, 0.4714], ["Si", 0.6667, 1.0, 0.4714], ["Si", 0.8333, 0.3333, 0.4714], ["Si", 0.0, 0.6667, 0.4714], ["Si", 0.0, 0.1667, 0.4714], ["C", 0.1667, 0.6667, 0.4581], ["C", 0.3333, 0.0, 0.4581], ["C", 0.1667, 0.1667, 0.4581], ["C", 0.3333, 0.5, 0.4581], ["C", 0.5, 0.8333, 0.4581], ["C", 0.5, 0.3333, 0.4581], ["C", 0.6667, 0.6667, 0.4581], ["C", 0.8333, 0.0, 0.4581], ["C", 0.6667, 0.1667, 0.4581], ["C", 0.8333, 0.5, 0.4581], ["C", 0.0, 0.8333, 0.4581], ["C", 0.0, 0.3333, 0.4581], ["Si", 0.1667, 0.6667, 0.4183], ["Si", 0.3333, 0.0, 0.4183], ["Si", 0.1667, 0.1667, 0.4183], ["Si", 0.3333, 0.5, 0.4183], ["Si", 0.5, 0.8333, 0.4183], ["Si", 0.5, 0.3333, 0.4183], ["Si", 0.6667, 0.6667, 0.4183], ["Si", 0.8333, 0.0, 0.4183], ["Si", 0.6667, 0.1667, 0.4183], ["Si", 0.8333, 0.5, 0.4183], ["Si", 0.0, 0.8333, 0.4183], ["Si", 0.0, 0.3333, 0.4183], ["C", 1.0, 0.5, 0.4052], ["C", 0.1667, 0.8333, 0.4052], ["C", 0.0, 0.0, 0.4052], ["C", 0.1667, 0.3333, 0.4052], ["C", 0.3333, 0.6667, 0.4052], ["C", 0.3333, 0.1667, 0.4052], ["C", 0.5, 0.5, 0.4052], ["C", 0.6667, 0.8333, 0.4052], ["C", 0.5, 1.0, 0.4052], ["C", 0.6667, 0.3333, 0.4052], ["C", 0.8333, 0.6667, 0.4052], ["C", 0.8333, 0.1667, 0.4052], ["Si", 1.0, 0.5, 0.3653], ["Si", 0.1667, 0.8333, 0.3653], ["Si", 0.0, 0.0, 0.3653], ["Si", 0.1667, 0.3333, 0.3653], ["Si", 0.3333, 0.6667, 0.3653], ["Si", 0.3333, 0.1667, 0.3653], ["Si", 0.5, 0.5, 0.3653], ["Si", 0.6667, 0.8333, 0.3653], ["Si", 0.5, 1.0, 0.3653], ["Si", 0.6667, 0.3333, 0.3653], ["Si", 0.8333, 0.6667, 0.3653], ["Si", 0.8333, 0.1667, 0.3653], ["C", 0.1667, 0.6667, 0.352], ["C", 0.3333, 0.0, 0.352], ["C", 0.1667, 0.1667, 0.352], ["C", 0.3333, 0.5, 0.352], ["C", 0.5, 0.8333, 0.352], ["C", 0.5, 0.3333, 0.352], ["C", 0.6667, 0.6667, 0.352], ["C", 0.8333, 0.0, 0.352], ["C", 0.6667, 0.1667, 0.352], ["C", 0.8333, 0.5, 0.352], ["C", 0.0, 0.8333, 0.352], ["C", 0.0, 0.3333, 0.352], ["H", 0.1667, 0.6667, 0.3294], ["H", 0.3333, 0.0, 0.3294], ["H", 0.1667, 0.1667, 0.3294], ["H", 0.3333, 0.5, 0.3294], ["H", 0.5, 0.8333, 0.3294], ["H", 0.5, 0.3333, 0.3294], ["H", 0.6667, 0.6667, 0.3294], ["H", 0.8333, 0.0, 0.3294], ["H", 0.6667, 0.1667, 0.3294], ["H", 0.8333, 0.5, 0.3294], ["H", 0.0, 0.8333, 0.3294], ["H", 0.0, 0.3333, 0.3294], ["Si", 0.9969, 0.5002, 0.9996], ["Si", 0.1695, 0.8381, 0.9993], ["Si", 0.9968, 0.0002, 0.9997], ["Si", 0.167, 0.3332, 0.9984], ["Si", 0.3347, 0.6688, 0.9997], ["Si", 0.3328, 0.1685, 0.0009], ["Si", 0.5032, 0.5073, 0.9995], ["Si", 0.668, 0.8357, 0.0012], ["Si", 0.4996, 0.0029, 0.0008], ["Si", 0.6686, 0.3345, 0.0001], ["Si", 0.8348, 0.6676, 0.0004], ["Si", 0.8314, 0.166, 0.0004], ["C", 0.1668, 0.6682, 0.0118], ["C", 0.3334, 0.002, 0.0143], ["C", 0.1649, 0.1676, 0.0126], ["C", 0.3326, 0.5003, 0.0125], ["C", 0.5004, 0.8351, 0.0132], ["C", 0.5015, 0.3378, 0.0121], ["C", 0.6691, 0.6698, 0.0135], ["C", 0.833, 0.0012, 0.0142], ["C", 0.6669, 0.1684, 0.0135], ["C", 0.8328, 0.5008, 0.014], ["C", 0.0014, 0.8355, 0.0125], ["C", 0.0009, 0.3345, 0.012], ["Si", 0.1666, 0.667, 0.0524], ["Si", 0.333, 1.0, 0.0533], ["Si", 0.1659, 0.1667, 0.0527], ["Si", 0.3328, 0.4995, 0.0526], ["Si", 0.5, 0.8336, 0.0531], ["Si", 0.5005, 0.3345, 0.0526], ["Si", 0.6672, 0.6671, 0.0531], ["Si", 0.8332, 1.0, 0.0534], ["Si", 0.6667, 0.167, 0.0531], ["Si", 0.8331, 0.5, 0.0532], ["Si", 0.0005, 0.8338, 0.0527], ["Si", 0.0004, 0.3335, 0.0525], ["C", 0.1667, 0.5, 0.0662], ["C", 0.3333, 0.8333, 0.0662], ["C", 0.1667, 1.0, 0.0662], ["C", 0.3333, 0.3333, 0.0662], ["C", 0.5, 0.6667, 0.0662], ["C", 0.5, 0.1667, 0.0662], ["C", 0.6667, 0.5, 0.0662], ["C", 0.8333, 0.8333, 0.0662], ["C", 0.6667, 1.0, 0.0662], ["C", 0.8333, 0.3333, 0.0662], ["C", 0.0, 0.6667, 0.0662], ["C", 0.0, 0.1667, 0.0662], ["Si", 0.1667, 0.5, 0.1061], ["Si", 0.3333, 0.8333, 0.1061], ["Si", 0.1667, 1.0, 0.1061], ["Si", 0.3333, 0.3333, 0.1061], ["Si", 0.5, 0.6667, 0.1061], ["Si", 0.5, 0.1667, 0.1061], ["Si", 0.6667, 0.5, 0.1061], ["Si", 0.8333, 0.8333, 0.1061], ["Si", 0.6667, 1.0, 0.1061], ["Si", 0.8333, 0.3333, 0.1061], ["Si", 0.0, 0.6667, 0.1061], ["Si", 0.0, 0.1667, 0.1061], ["C", 0.1667, 0.6667, 0.1194], ["C", 0.3333, 0.0, 0.1194], ["C", 0.1667, 0.1667, 0.1194], ["C", 0.3333, 0.5, 0.1194], ["C", 0.5, 0.8333, 0.1194], ["C", 0.5, 0.3333, 0.1194], ["C", 0.6667, 0.6667, 0.1194], ["C", 0.8333, 0.0, 0.1194], ["C", 0.6667, 0.1667, 0.1194], ["C", 0.8333, 0.5, 0.1194], ["C", 0.0, 0.8333, 0.1194], ["C", 0.0, 0.3333, 0.1194], ["Si", 0.1667, 0.6667, 0.1592], ["Si", 0.3333, 0.0, 0.1592], ["Si", 0.1667, 0.1667, 0.1592], ["Si", 0.3333, 0.5, 0.1592], ["Si", 0.5, 0.8333, 0.1592], ["Si", 0.5, 0.3333, 0.1592], ["Si", 0.6667, 0.6667, 0.1592], ["Si", 0.8333, 0.0, 0.1592], ["Si", 0.6667, 0.1667, 0.1592], ["Si", 0.8333, 0.5, 0.1592], ["Si", 0.0, 0.8333, 0.1592], ["Si", 0.0, 0.3333, 0.1592], ["C", 1.0, 0.5, 0.1723], ["C", 0.1667, 0.8333, 0.1723], ["C", 0.0, 0.0, 0.1723], ["C", 0.1667, 0.3333, 0.1723], ["C", 0.3333, 0.6667, 0.1723], ["C", 0.3333, 0.1667, 0.1723], ["C", 0.5, 0.5, 0.1723], ["C", 0.6667, 0.8333, 0.1723], ["C", 0.5, 1.0, 0.1723], ["C", 0.6667, 0.3333, 0.1723], ["C", 0.8333, 0.6667, 0.1723], ["C", 0.8333, 0.1667, 0.1723], ["Si", 1.0, 0.5, 0.2123], ["Si", 0.1667, 0.8333, 0.2123], ["Si", 0.0, 0.0, 0.2123], ["Si", 0.1667, 0.3333, 0.2123], ["Si", 0.3333, 0.6667, 0.2123], ["Si", 0.3333, 0.1667, 0.2123], ["Si", 0.5, 0.5, 0.2123], ["Si", 0.6667, 0.8333, 0.2123], ["Si", 0.5, 1.0, 0.2123], ["Si", 0.6667, 0.3333, 0.2123], ["Si", 0.8333, 0.6667, 0.2123], ["Si", 0.8333, 0.1667, 0.2123], ["C", 0.1667, 0.6667, 0.2255], ["C", 0.3333, 0.0, 0.2255], ["C", 0.1667, 0.1667, 0.2255], ["C", 0.3333, 0.5, 0.2255], ["C", 0.5, 0.8333, 0.2255], ["C", 0.5, 0.3333, 0.2255], ["C", 0.6667, 0.6667, 0.2255], ["C", 0.8333, 0.0, 0.2255], ["C", 0.6667, 0.1667, 0.2255], ["C", 0.8333, 0.5, 0.2255], ["C", 0.0, 0.8333, 0.2255], ["C", 0.0, 0.3333, 0.2255], ["H", 0.1667, 0.6667, 0.2481], ["H", 0.3333, 0.0, 0.2481], ["H", 0.1667, 0.1667, 0.2481], ["H", 0.3333, 0.5, 0.2481], ["H", 0.5, 0.8333, 0.2481], ["H", 0.5, 0.3333, 0.2481], ["H", 0.6667, 0.6667, 0.2481], ["H", 0.8333, 0.0, 0.2481], ["H", 0.6667, 0.1667, 0.2481], ["H", 0.8333, 0.5, 0.2481], ["H", 0.0, 0.8333, 0.2481], ["H", 0.0, 0.3333, 0.2481], ["O", 0.4887, 0.992, 0.7589], ["Ge", 0.8863, 0.6268, 0.6866], ["O", 0.0683, 0.3732, 0.9091], ["O", 0.7458, 0.274, 0.8969], ["O", 0.821, 0.147, 0.9661], ["O", 0.7511, 0.0762, 0.8493], ["Ge", 0.3321, 0.4759, 0.6353], ["O", 0.2161, 0.2256, 0.9059], ["O", 0.7049, 0.4635, 0.9201], ["O", 0.9751, 0.9961, 0.9653], ["Ge", 0.2042, 0.3536, 0.9276], ["Ge", 0.5569, 0.9597, 0.8441], ["O", 0.3465, 0.6726, 0.9651], ["O", 0.3669, 0.2246, 0.8057], ["O", 0.1264, 0.6224, 0.7097], ["Ge", 0.1456, 0.478, 0.6959], ["Ge", 0.6664, 0.1538, 0.6323], ["O", 0.5175, 0.0069, 0.6118], ["Ge", 0.3377, 0.0131, 0.9504], ["O", 0.538, 0.5217, 0.825], ["Ge", 0.8819, 0.0277, 0.8373], ["O", 0.6729, 0.1435, 0.7114], ["O", 0.7569, 0.5556, 0.8666], ["O", 0.336, 0.6488, 0.6135], ["O", 0.867, 0.3304, 0.8007], ["O", 0.2079, 0.0021, 0.6614], ["O", 0.9726, 0.3234, 0.6997], ["O", 0.197, 0.4963, 0.6608], ["O", 0.3345, 0.8074, 0.6574], ["O", 0.2553, 0.4422, 0.7208], ["Ge", 0.4466, 0.7916, 0.8898], ["O", 0.7845, 0.534, 0.8073], ["O", 0.3254, 0.1613, 0.6105], ["O", 0.0538, 0.3186, 0.7603], ["O", 0.3691, 0.9556, 0.7073], ["O", 0.4425, 0.0107, 0.8255], ["O", 0.8361, 0.6587, 0.9659], ["Ge", 0.8243, 0.4443, 0.7815], ["O", 0.1568, 0.8547, 0.7496], ["Ge", 0.9203, 0.2166, 0.7848], ["Ge", 0.0553, 0.9229, 0.7314], ["O", 0.5179, 0.4621, 0.7061], ["O", 0.3386, 0.454, 0.7835], ["O", 0.4902, 0.0108, 0.9665], ["Ge", 0.6298, 0.4222, 0.731], ["O", 0.9518, 0.7685, 0.7091], ["Mg", 0.8563, 0.1771, 0.8898], ["O", 0.2603, 0.0926, 0.8582], ["O", 0.4777, 0.6263, 0.6587], ["O", 0.4803, 0.1378, 0.6573], ["Ge", 0.8182, 0.9806, 0.6333], ["Ge", 0.2264, 0.4651, 0.7581], ["O", 0.9779, 0.4965, 0.9654], ["Ge", 0.5054, 0.0889, 0.7281], ["Mg", 0.6114, 0.7335, 0.8255], ["Ge", 0.128, 0.6806, 0.7452], ["O", 0.4024, 0.077, 0.9181], ["O", 0.3308, 0.1605, 0.9666], ["Ge", 0.7999, 0.292, 0.6931], ["O", 0.6854, 0.3418, 0.9653], ["Ge", 0.5943, 0.6156, 0.6829], ["O", 0.6982, 0.5902, 0.7489], ["O", 0.4773, 0.4855, 0.6131], ["Ge", 0.335, 0.1734, 0.6457], ["Mg", 0.596, 0.239, 0.9261], ["O", 0.7753, 0.3065, 0.6573], ["Ge", 0.4704, 0.647, 0.9448], ["Mg", 0.5011, 0.8174, 0.6372], ["Mg", 0.8315, 0.4957, 0.6311], ["Mg", 0.3136, 0.2794, 0.7068], ["Ge", 0.3451, 0.9578, 0.6712], ["O", 0.9726, 0.4844, 0.8682], ["O", 0.4974, 0.7653, 0.8546], ["O", 0.6792, 0.0136, 0.6529], ["O", 0.001, 0.121, 0.8658], ["O", 0.6653, 0.7648, 0.7055], ["O", 0.5132, 0.5331, 0.965], ["O", 0.1616, 0.0938, 0.72], ["O", 0.6784, 0.34, 0.7591], ["O", 0.8347, 0.0268, 0.9147], ["O", 0.9998, 0.5019, 0.6121], ["Ge", 0.0907, 0.5421, 0.897], ["O", 0.8994, 0.8974, 0.7499], ["O", 0.7296, 0.5904, 0.6673], ["O", 0.2514, 0.6394, 0.7621], ["O", 0.8143, 0.8492, 0.832], ["O", 0.8222, 0.1492, 0.612], ["O", 0.9855, 0.1426, 0.8091], ["O", 0.1861, 0.8566, 0.9645], ["O", 0.6724, 0.8394, 0.9657], ["O", 0.7889, 0.4509, 0.7066], ["O", 0.8409, 0.6658, 0.6121], ["O", 0.1844, 0.3468, 0.6134], ["Mg", 0.1618, 0.6569, 0.6349], ["O", 0.7795, 0.088, 0.7646], ["Ge", 0.8257, 0.0002, 0.9495], ["O", 0.6694, 0.843, 0.6118], ["Ge", 0.1896, 0.201, 0.8697], ["O", 0.8732, 0.9033, 0.6582], ["O", 0.2583, 0.6953, 0.8942], ["O", 0.1656, 0.3244, 0.9633], ["O", 0.9652, 0.579, 0.9157], ["O", 0.261, 0.3542, 0.846], ["Ge", 0.4059, 0.1445, 0.8351], ["Ge", 0.8355, 0.5133, 0.9485], ["Ge", 0.6699, 0.4713, 0.8362], ["O", 0.5449, 0.7812, 0.918], ["O", 0.3605, 0.5124, 0.9196], ["O", 0.9784, 0.9996, 0.6108], ["O", 0.6, 0.7835, 0.7607], ["O", 0.5056, 0.9714, 0.8798], ["O", 0.4745, 0.2374, 0.7254], ["Ge", 0.7251, 0.7626, 0.7399], ["O", 0.5729, 0.2898, 0.8463], ["O", 0.9917, 0.64, 0.6586], ["Mg", 0.9969, 0.843, 0.6345], ["O", 0.5859, 0.894, 0.8087], ["Ge", 0.8128, 0.4603, 0.8898], ["Ge", 0.3592, 0.3791, 0.8149], ["Ge", 0.6102, 0.9432, 0.7732], ["O", 0.6724, 0.3095, 0.6118], ["O", 0.3268, 0.3177, 0.6612], ["O", 0.9606, 0.5635, 0.7596], ["O", 0.154, 0.8221, 0.6128]]}, "definitions": "The barrier for holes is the channel's valence edge less the insulator's, and that for electrons is the insulator's conduction edge less the channel's. By our own rule, the glass's valence edge passes over one filled level for every 20 anions, which in oxides usually puts it 0.2 to 0.7 eV under the highest, and with nitrogen can put it further. Its conduction edge passes over up to as many empty levels that are spread over fewer than ten atoms.", "run_times": ["r²SCAN and HSE06 on the channel's crystal (8 atoms): 8 s on 16 vCPUs (Intel Xeon).", "melt, quench and vibrations of the glass with PET-MAD, 6 runs (112 atoms): 919 to 2,977 s each on 4 vCPUs (AMD EPYC, Intel Xeon).", "r²SCAN relaxation of the glass in the DFT code, 6 runs (112 atoms): 230 to 579 s each on 16 vCPUs (AMD EPYC, Intel Xeon).", "levels of the glass in the DFT code, once with HSE06 and twice with dielectric-dependent PBE0, 6 runs (112 atoms): 541 to 1,096 s each on 16 vCPUs (Intel Xeon).", "melt and quench of the insulator on the channel with PET-MAD, 10 runs (292 atoms): 1,244 to 2,317 s each on 16 vCPUs (AMD EPYC).", "r²SCAN relaxation of the stack in the DFT code, 10 runs (388 atoms): 283 to 637 s each on 16 vCPUs (AMD EPYC, Intel Xeon)."]}